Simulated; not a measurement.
{"formula": "BiPO4", "space_group": "P2_1/c", "property": "point defect", "of": {"defect": "Fe on Bi's site"}, "method": {"name": "HSE06 supercell at one k-point, with the atoms held where r²SCAN left them after a search in PBEsol, and corrected for its size", "program": "VASP 6.6.1, with our DFT code for the band gap and the permittivities, and pydefect 0.10.1 for the correction", "known_error": "Twelve levels of V to Ni in five semiconductors, none an oxide or halide, lay 0.2 eV too near the valence band on average and up to 0.75."}, "notes": ["Charges from +3 to −3 were calculated, in a supercell of 72 atoms whose images lie 9.5 Å apart. There, at one mean-value k-point, away from Γ, VASP relaxed 40 defect structures with PBEsol, and then, with r²SCAN, the best at each charge that the defect held. A relaxation stops, often at its first step in the second functional, once it is predicted to gain under 4 meV more in the first or 8 meV in the second, and that gain is counted. One that runs out of steps may have up to 50 meV left. The size correction (after Kumagai and Oba) uses a static permittivity of 21 to 72 by axis.", "Only the nearest neighbours are listed, so longer bonds may be left out.", "In such a compound of Bi, HSE06's gap may be too wide as well as too narrow, and the levels' depths err with it.", "The remaining notes are on the crystal's structure and ground state.", "With spin–orbit coupling a gap in r²SCAN is usually too narrow, so it needn't be nearer the real one than the gap without."], "structure": {"cell": {"a": 6.486, "b": 6.966, "c": 8.172, "beta": 126.43}, "sites": [["Bi", "4e", 0.1979, 0.1429, 0.2858], ["P", "4e", 0.315, 0.6623, 0.2018], ["O", "4e", 0.1418, 0.6577, 0.6233], ["O", "4e", 0.1814, 0.5067, 0.2393], ["O", "4e", 0.3542, 0.6014, 0.0376], ["O", "4e", 0.4072, 0.2042, 0.1155]], "relaxed_in": "r²SCAN", "starting_structure": "a calculated one from the Materials Project"}, "values": {"host_band_gap_eV": 5.33, "stable_charges": [0, -1], "further_charges_may_be_stable": true, "transition_levels": [{"charges": "0/-1", "above_valence_band_eV": 2.16, "below_conduction_band_eV": 3.17}]}, "ground_state": {"method": "r²SCAN", "program": "our DFT code", "energy_above_hull_meV_per_atom": 0, "magnetic_order": "none"}, "notes_on_the_results": {"notes": ["VASP then ran HSE06 on seven of the defect's structures and on the perfect cell, with the atoms held. Those are the states that were stable in r²SCAN or might become so, with any other spin that lay lowest in PBEsol but that neither of the two could hold, and the hybrid hasn't tested any other charge. The valence-band top is the perfect cell's highest level, moved by r²SCAN's step from its k-point to the true top, and the gap of 5.3 eV is HSE06's by our DFT code. These values leave out spin–orbit coupling, which narrows the ground state's gap by 0.70 eV.", "As the Fermi level rises through the gap, the defect's charge goes from 0 to −1. (0/−1) lies 2.16 eV above the valence-band top and 3.17 eV below the conduction-band bottom. No positive state was found to be stable in the gap (though the crossing (+1/0) lies only 0.05 eV inside the valence band).", "Counting from the valence-band top, the study from r²SCAN's energies, in the same gap, has (+3/+1) unsettled at 0.05 eV; (+1/0) at 0.63 eV; (0/−1) at 2.59 eV; (−1/−2) at 5.08 eV.", "At a charge of −1, with four unpaired electrons and 96% of the atoms' spin on one Fe, it has 5 O at 2.04 to 2.19 Å, where Bi had 8 O at 2.37 to 2.70 Å (of which 3 O are now 2.88 to 3.17 Å away), and lies 0.5 Å off the site. At a charge of 0, with five unpaired electrons and 88% of the atoms' spin on one Fe, it has 5 O at 1.92 to 2.07 Å, where Bi had 8 O at 2.37 to 2.70 Å (of which 3 O are now 2.84 to 3.28 Å away), and lies 0.6 Å off the site.", "At a charge of −3 the run of a structure that isn't among the stable ones in r²SCAN didn't finish soundly, and is left out.", "Where Fe has a partly filled d or f shell, its levels are less sure, since its structures and spins come from semilocal functionals, and a hybrid too can misplace such a shell. At a charge of +3 a state with four unpaired electrons lay lowest in PBEsol, but had some of its charge in a band. So the one that was kept, with no unpaired electrons, may be an excited state, and that charge more stable than it seems. At a charge of −3 a state with four unpaired electrons lay lowest in PBEsol, but had some of its charge in a band. So the one that was kept, with no unpaired electrons, may be an excited state, and that charge more stable than it seems.", "These further numbers aren't settled. Another state at a charge of +3 isn't counted, since a carrier is held only weakly or loosely, and a distortion that wasn't calculated might trap it. If it is counted, then by HSE06's own states, at +3, +1, 0, −1 and −2, the uncounted state at a charge of +3 misses being stable by 0.08 eV. The energy of so spread a hole depends on the cell. At its one k-point, the perfect crystal's highest filled level lies 0.15 eV below the valence-band top, and the hole gains up to 0.15 eV by exchange with itself.", "The remaining notes are on the crystal's structure and ground state.", "Without spin–orbit coupling, a wide gap in r²SCAN of an oxide of Bi is typically within about 10% of the measured edge of absorption."]}, "run_times": {"this_property": ["Our DFT code, r²SCAN single point (24 atoms, 36 k-points): 11 s on 4 vCPUs (AMD EPYC).", "Our DFT code, HSE06 single point with band energies (24 atoms, 3×3×3 k-mesh, bands at 4 k-points): 81 s on 16 vCPUs (Intel Xeon).", "Our DFT code, r²SCAN single point with band energies (24 atoms, 72 k-points, bands at 4 k-points): 9 s on 16 vCPUs (Intel Xeon).", "Our DFT code, r²SCAN DFPT Γ-point phonons, permittivity and Born charges with their ground state (24 atoms, 36 k-points, further k-points of its own for the field's response): 58 s on 16 vCPUs (AMD EPYC).", "pydefect, finite-size charge corrections, 48 runs: 2 to 5 s each on 4 vCPUs, summing to 2.2 min.", "Its runs, timed or not, include those on the perfect crystal, and the semilocal search for the defect's structures."]}}